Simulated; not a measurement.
{"formula": "Dy12Re5C15", "space_group": "P-62m", "property": "plasma frequency and Fermi velocity", "method": {"name": "r²SCAN", "program": "Our DFT code and BoltzTraP2 26.3.1", "known_error": "In our tests on 28 metals, its plasma frequencies missed the measured ones by 13% in the median and were mostly too high, most of all in the magnets Fe and FeSn, at 1.7 and 2.6 times the measured."}, "notes": ["BoltzTraP2 interpolated the bands from 120 irreducible k-points. The sums over the Fermi surface are at 300 K, without spin–orbit coupling. The plasma frequency is Drude's, unscreened. All electrons are taken to have one mean free path λ, which isn't calculated. Correlations that make electrons heavier are left out.", "The remaining notes are on the crystal's structure and ground state.", "Dy is calculated as trivalent, with its 4f electrons held in the core, so their moment and levels are left out. Its PAW file is pslibrary's, regenerated with an added f projector that was set by agreement with VASP.", "The ground state's values with spin–orbit coupling are our DFT code's without it, plus the changes that VASP finds in r²SCAN, since our DFT code can't add it with our PAW files that hold 4f electrons in the core."], "structure": {"cell": {"a": 10.696, "c": 5.083}, "sites": [["Dy", "3f", 0.2055, 0, 0], ["Dy", "3f", 0.574, 0, 0], ["Dy", "6k", 0.1859, 0.4556, 0.5], ["Re", "2c", "1/3", "2/3", 0], ["Re", "3g", 0.847, 0, 0.5], ["C", "3g", 0.214, 0, 0.5], ["C", "3g", 0.5409, 0, 0.5], ["C", "3g", 0.6674, 0, 0.5], ["C", "6j", 0.1895, 0.4693, 0]], "relaxed_in": "r²SCAN", "starting_structure": "a calculated one from the Materials Project"}, "values": {"plasma_frequency_eV": 1.43, "rms_fermi_velocity_1e5_m_per_s": 2.02, "resistivity_times_mean_free_path_1e-16_ohm_m2": 53.3, "lowest_plasma_frequency_eV": 1.36, "highest_plasma_frequency_eV": 1.47, "resistivity_times_mean_free_path_along_best_axis_1e-16_ohm_m2": 51.3, "resistivity_times_mean_free_path_along_worst_axis_1e-16_ohm_m2": 54.3}, "ground_state": {"method": "r²SCAN", "program": "our DFT code", "energy_above_hull_meV_per_atom": 11, "magnetic_order_without_4f_moments": "none"}, "notes_on_the_results": {"notes": ["The plasma frequency is 1.47 eV in the ab plane and 1.36 along c, with a root mean square of 1.43. On their own k-mesh, these sums have 0.30 states per eV and atom at the Fermi level.", "The resistivity times λ is 54.3 × 10⁻¹⁶ Ω m² in the ab plane and 51.3 along c, with a harmonic mean of 53.3."]}, "run_times": {"this_property": ["Our DFT code, r²SCAN single point with band energies, 5 runs (32 atoms, 128 k-points): from 30 s (bands at 25 k-points) to 3.6 min (bands at 320 k-points) on 16 vCPUs (AMD EPYC), summing to 8.6 min.", "BoltzTraP2, band interpolation and Boltzmann transport, 3 runs (32 atoms, 6 bands): from 2 s (25 irreducible k-points) to 3 s (120 irreducible k-points) on 4 vCPUs (AMD EPYC), summing to 8 s.", "Together these used 2.3 vCPU-hours."]}}